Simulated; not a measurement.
{"formula": "Zr3AgZn2", "space_group": "P4/mmm", "property": "relaxed structure and formation energy", "method": {"name": "r²SCAN", "program": "dft", "known_error": "On alloys and other crystals with few anions or none in our tests, it missed measured formation enthalpies by 0.05 eV per atom and volumes by 1.5% on average. Its competing phases and elements may have used any of our builds. Put on one zero, their energies agreed within 0.13 meV per atom in nine of ten, but about one magnetic run in fifty ended in another state."}, "notes": ["A learned potential took the relaxation's first steps, and DFT finished it. No distortion of lower symmetry was looked for, except any that an order of spins or orbitals brings, so the crystal may be unstable against one.", "The hull is built from a list of measured and predicted phases of these elements, in the same method. Most of those were relaxed by a learned potential and then loosely by DFT, which in a few left the potential's cell as it was.", "In our tests the cohesive energies of 22 transition metals missed by 0.4 eV per atom on average, and a compound carries its elements' errors in proportion.", "The states at the Fermi level are averaged over about 0.1 eV.", "A label such as Zr1 counts that element's sites, in the structure's order.", "The formation energy is relative to ω-Zr (lower in r²SCAN than its usual form), fcc Ag and hcp Zn.", "Our list of phases has no other structure of this formula, so none was compared."], "values": {"formation_energy_eV_per_atom": -0.2, "energy_above_hull_meV_per_atom": 56, "cohesive_energy_eV_per_atom": 4.01, "band_gap_eV": 0.0, "states_at_fermi_level_per_eV_per_atom": 0.54, "unenhanced_sommerfeld_coefficient_mJ_per_K2_per_mol_of_atoms": 1.28, "density_g_per_cm3": 7.49, "volume_Å3_per_atom": 18.92, "magnetic_order": "none", "dimensions_of_bonding": 3, "is_polar": false, "nearest_neighbours_Å": {"Zr–Zn": 2.86, "Zr–Ag": 2.99}, "neighbours": {"Zr1": "8 Zn at 2.88 Å and 6 Zr (4 at 3.28 and 2 at 3.38 Å)", "Zr2": "4 Zn at 2.86 Å, 4 Ag at 2.99 Å and 6 Zr (4 at 3.28, 1 at 3.38 and 1 at 3.77 Å)", "Ag": "8 Zr at 2.99 Å and 4 Ag at 3.28 Å", "Zn": "8 Zr (4 at 2.86 and 4 at 2.88 Å) and 4 Zn at 3.28 Å"}, "shortest_distances_of_other_pairs_Å": {"Ag–Zn": 3.56}, "lowest_mixture_of_other_formulas": [{"formula": "ZrZn", "space_group": "Pm-3m", "share_of_atoms": 0.667, "formation_energy_eV_per_atom": -0.322, "structure_is_from": "the Materials Project"}, {"formula": "ZrAg", "space_group": "P4/nmm", "share_of_atoms": 0.333, "formation_energy_eV_per_atom": -0.123, "structure_is_from": "the Materials Project"}], "energy_above_that_mixture_meV_per_atom": 56}, "structure": {"cell": {"a": 3.283, "c": 10.534}, "sites": [["Zr", "1a", 0, 0, 0], ["Zr", "2g", 0, 0, 0.3212], ["Ag", "1d", 0.5, 0.5, 0.5], ["Zn", "2h", 0.5, 0.5, 0.1623]], "relaxed_in": "r²SCAN", "before_relaxation": {"source": "a calculated one from the Alexandria database", "space_group": "P4/mmm", "cell": {"a": 3.306, "c": 10.559}, "sites": [["Zr", "1a", 0, 0, 0], ["Zr", "2g", 0, 0, 0.3212], ["Ag", "1d", 0.5, 0.5, 0.5], ["Zn", "2h", 0.5, 0.5, 0.1622]]}}, "notes_on_the_results": {"notes": ["No lower state came from starting with parallel or opposed spins. The first, coarse run had moments, which died in the relaxation."]}, "run_times": {"relaxation_and_ground_state": ["The learned potential PET-MAD, first guess at the structure, which DFT may not use (6 atoms): 12 s on 4 vCPUs (Intel Xeon).", "r²SCAN single point, 11 runs: from 6 s (6 atoms, 288 k-points, light settings) to 46 s (12 atoms, 144 k-points, spin-polarised, light settings) on 4 vCPUs, summing to 3.1 min.", "r²SCAN relaxation, 2 runs (6 atoms, 324 k-points, spin-polarised, 7 steps): 11 to 12 s each on 16 vCPUs (AMD EPYC).", "r²SCAN single point with band energies (6 atoms, 392 k-points, bands at 196 k-points): 15 s on 4 vCPUs (AMD EPYC).", "Together these used 20 vCPU-minutes."]}}